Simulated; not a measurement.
{"formula": "GdBO3", "space_group": "C2/c", "property": "lattice thermal conductivity", "of": {"temperature_K": 600}, "method": {"name": "the phonons' Boltzmann equation with three-phonon, four-phonon and isotope scattering but none by spins, and wave-like tunnelling between branches, on forces from r²SCAN", "program": "The DFT code, phono3py 4.13 and FourPhonon 1.3, with our own scripts for the force constants", "known_error": "In our test of r²SCAN near 300 K on 44 crystals that are bonded in three dimensions, it lay typically 13% above single crystals' measured values and 50% above polycrystals', and one in ten was off by a factor of 2. None of those was a metal or a magnet, or held hydrogen."}, "notes": ["The crystal is taken as perfectly ordered, and any mixing of its elements on one kind of site, as in a solid solution, would usually lower the conductivity, and greatly if their masses differ widely.", "The conductivity is a mean over directions, for the perfect lattice as it is at 0 K, whether or not that survives to this temperature.", "The force constants were fitted to the forces in 70 randomly displaced supercells, with Born charges found by perturbation theory with PBEsol, on the crystal as relaxed in that.", "The strongest bonds set the cubic forces' share, which says little of a loosely held atom.", "The carriers' medians are weighted by the heat that each mode carries, and that of the free path needn't be the product of the other two. These medians follow whichever modes still carry the heat, so more scattering can raise them.", "Branches are counted from the lowest at each wavevector.", "The phonons' mesh has 210 wavevectors, and a listed mode's share of the heat is that of all its equivalent wavevectors together. The modes nearest Γ also stand for the longer waves that the mesh misses, so their shares, and those of the lowest frequencies, depend on the mesh.", "Tunnelling between branches is in the conductivity, and is left out of the shares of the heat and of the medians.", "An element's sites are numbered in the order in which the structure lists them.", "The heat capacity and the diffusivity too are the vibrations' alone.", "Wavevectors q are in the reciprocal axes of the conventional cell.", "The remaining notes are on the crystal's structure and ground state.", "The gap in r²SCAN is typically 20 to 30% too narrow, by our tests.", "r²SCAN can choose the wrong magnetic order, or give one to a crystal that really has none."], "caution": "The crystal's structure or ground state is in some doubt; see the notes after the results.", "values": {"conductivity_W_per_m_K": 3.7, "conductivity_by_axis_W_per_m_K": {"a": 3.4, "b": 3.4, "c": 4.2}, "principal_conductivities_W_per_m_K": [3.4, 3.4, 4.4], "isotopically_pure_conductivity_W_per_m_K": 3.8, "conductivity_in_100_nm_grains_W_per_m_K": 2.7, "conductivity_by_axis_within_one_100_nm_grain_W_per_m_K": {"a": 2.5, "b": 2.4, "c": 3.0}, "frequency_below_which_heat_is_carried_in_100_nm_grains_cm-1": {"50%": 71, "90%": 334}, "percent_of_heat_by_the_lowest_three_branches_in_100_nm_grains": 70, "lattice_thermal_diffusivity_mm2_per_s": 1.2, "isochoric_heat_capacity_MJ_per_m3_K": 3.16, "heat_carriers": {"median_free_path_nm": 41, "median_speed_km_per_s": 3.5, "median_lifetime_ps": 9.7, "percent_of_heat_capacity_that_carries_half_the_heat": 0.33}, "frequency_below_which_heat_is_carried_cm-1": {"50%": 60, "90%": 159}, "percent_of_heat_by_frequency_cm-1": {"0 to 50": 33, "50 to 100": 49, "100 to 150": 8, "150 to 200": 2, "200 to 250": 1, "250 to 300": 1, "300 to 350": 1, "350 to 400": 1, "400 to 450": 1, "over 450": 4}, "percent_of_heat_by_branch": {"1": 27, "2": 24, "3": 27, "4": 1, "5": 4, "6": 0, "7 to 90": 15}, "modes_that_carry_the_most_heat": [{"branch": 3, "at": "q = (0, 0, 1/5)", "equivalent_wavevectors": 2, "frequency_cm-1": 54, "speed_km_per_s": 7.1, "lifetime_ps": 22, "percent_of_heat": 6.5}, {"branch": 3, "at": "q = (0, 1/7, 0)", "equivalent_wavevectors": 2, "frequency_cm-1": 45, "speed_km_per_s": 6.2, "lifetime_ps": 21, "percent_of_heat": 4.5}, {"branch": 3, "at": "q = (0, 1/7, 1/5)", "equivalent_wavevectors": 4, "frequency_cm-1": 71, "speed_km_per_s": 6.3, "lifetime_ps": 9.7, "percent_of_heat": 4.1}, {"branch": 3, "at": "q = (1/3, 0, −1/5)", "equivalent_wavevectors": 2, "frequency_cm-1": 66, "speed_km_per_s": 6.0, "lifetime_ps": 12, "percent_of_heat": 3.5}, {"branch": 1, "at": "q = (0, 1/7, 1/5)", "equivalent_wavevectors": 4, "frequency_cm-1": 37, "speed_km_per_s": 3.5, "lifetime_ps": 25, "percent_of_heat": 3.2}, {"branch": 1, "at": "q = (0, 1/7, 0)", "equivalent_wavevectors": 2, "frequency_cm-1": 27, "speed_km_per_s": 3.6, "lifetime_ps": 41, "percent_of_heat": 3.1}, {"branch": 3, "at": "q = (1/3, 0, 0)", "equivalent_wavevectors": 2, "frequency_cm-1": 69, "speed_km_per_s": 6.2, "lifetime_ps": 8.9, "percent_of_heat": 2.7}, {"branch": 2, "at": "q = (0, 1/7, 0)", "equivalent_wavevectors": 2, "frequency_cm-1": 30, "speed_km_per_s": 4.0, "lifetime_ps": 26, "percent_of_heat": 2.3}], "heat_capacity_weighted_anharmonic_linewidth_percent_of_frequency": 3.8, "cubic_forces_at_classical_thermal_displacements_percent_of_harmonic": 17, "four_phonon_percent_of_heat_carrying_phonons_scattering": 7, "tunnelling_percent_of_conductivity": 15}, "structure": {"cell": {"a": 11.48, "b": 6.638, "c": 9.675, "beta": 112.89}, "sites": [["Gd", "4c", 0.25, 0.25, 0], ["Gd", "8f", 0.0858, 0.2433, 0.4993], ["B", "4e", 0, 0.8208, 0.25], ["B", "8f", 0.1185, 0.4637, 0.247], ["O", "4e", 0, 0.3692, 0.25], ["O", "8f", 0.0475, 0.0691, 0.8898], ["O", "8f", 0.1062, 0.3105, 0.7479], ["O", "8f", 0.1257, 0.409, 0.1058], ["O", "8f", 0.2205, 0.409, 0.3868]], "relaxed_in": "r²SCAN", "starting_structure": "a calculated one from the Materials Project"}, "ground_state": {"method": "r²SCAN", "program": "dft", "energy_above_hull_meV_per_atom": 0, "magnetic_order": "antiferromagnetic", "kind_of_order_is_decided_in_this_method": false}, "notes_on_the_results": {"notes": ["The direction of the lowest principal value lies along b.", "The forces are those of the antiferromagnetic state that was calculated, at 0 K. Its spins then have less symmetry than the crystal, so the fit averages the force constants over their domains, and misses the harmonic forces by 0.4%. Heat that the spins carry is left out, and so is their scattering of phonons. That scattering would lower the lattice's part, above all where the spins are disordered. In our test at 300 K, MnF₂, MnO and MnTe, and NiO and Fe₂O₃ with a U, came out at 0.7 to 1.4 times their measured conductivities, but Cr₂O₃ at 3.4 times.", "The conductivity would be 7% higher without four-phonon scattering, and unchanged in the relaxation-time approximation.", "Our own correction for the longest sound waves, which phono3py's mesh samples poorly, gives 18% of the conductivity.", "The grains' walls are taken to scatter every phonon. The conductivity in grains includes 0.58 W/(m K) of tunnelling, which was calculated again with the walls' scattering added to the modes' widths. The values by axis within one grain include tunnelling.", "Tunnelling isn't calculated again for the mean values without four-phonon scattering and with one isotope of each element, but is held at 0.58 W/(m K).", "By the fitted force constants, the lowest optical mode at Γ is 88 cm⁻¹, moving the atoms mostly along b, with 97% of its kinetic energy on Gd (49% on Gd1 and 48% on Gd2); and the lowest mode of the waves that double the cell, at q = (0, 0, 1/2), is 67 cm⁻¹, moving the atoms mostly along b, with 86% of its kinetic energy on Gd (54% on Gd2 and 33% on Gd1) and 11% on O. A mode can be low because its atoms are heavy, so these shares needn't show which atom is held most loosely.", "A separate calculation of its harmonic spectrum, by frozen waves, found no imaginary mode at its own wavevectors.", "The remaining notes are on the crystal's structure and ground state.", "The magnetic order is undecided, since the lowest states are too close to rank with confidence.", "The gap depends on the order: in r²SCAN and on the same k-points, another state, with a net moment of 2.3 μB per formula unit, has a gap that is 0.08 eV narrower."]}, "run_times": {"this_property": ["Drawing of randomly displaced supercells: 3 s on 4 vCPUs (Intel Xeon).", "r²SCAN single point, 74 runs (spin-polarised): from 16 s (90 atoms, 2 k-points) to 96 s (150 atoms, 6 k-points) on 16 vCPUs (AMD EPYC), summing to 58 min.", "PBEsol single point, 2 runs (30 atoms, spin-polarised): 16 s (30 k-points) and 57 s (144 k-points) on 16 vCPUs (AMD EPYC).", "PBEsol relaxation (30 atoms, 30 k-points, spin-polarised, 6 steps): 28 s on 16 vCPUs (AMD EPYC).", "PBEsol single point with band energies, 2 runs (30 atoms, 144 k-points, spin-polarised): 81 s (bands at 61 k-points) and 2.3 min (bands at 134 k-points) on 16 vCPUs (AMD EPYC).", "PBEsol DFPT permittivity and Born charges with their ground state (30 atoms, 30 k-points, further k-points of its own for the field's response, spin-polarised): 1.8 min on 16 vCPUs (AMD EPYC).", "phono3py and FourPhonon, phonon Boltzmann transport with three-phonon scattering and randomly sampled four-phonon processes, after a fit of force constants to given forces (30 atoms, 210 three-phonon q-points): 12 min on 16 vCPUs (AMD EPYC).", "Together these used 21 vCPU-hours."]}}